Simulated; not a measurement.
{"formula": "BaAg4Cu3F12", "space_group": "Im-3", "property": "magnetic ordering temperature, exchange couplings and magnons", "method": {"name": "r²SCAN+U (U = 3 eV on Cu) fit to collinear orders' energies, with a classical Monte Carlo", "program": "The DFT code and UppASD 6.0.2", "known_error": "Our tests had too few crystals with such spins to give its error."}, "notes": ["These values belong to the calculated collinear order, which may well not be the real one, and another order would have others.", "The couplings are from the energies of collinear orders, with the relaxed crystal held. 12 runs were made, in cells of up to 40 atoms. The k-meshes have 18 to 32 points.", "The Curie–Weiss temperature is much rougher than an ordering temperature, and can have the wrong sign where couplings compete.", "With the same couplings, quantum spins S would have mean-field and Curie–Weiss temperatures (S + 1)/S times as large as these classical ones.", "With a U the couplings and magnons may still be too strong. Classical spins order too low, which can hide that in the temperature.", "The remaining notes are on the crystal's structure and ground state.", "In our tests on five chlorides and bromides, the gap in r²SCAN with a U was up to 1.5 eV too narrow. We have tested no fluoride, whose gap may be several eV too narrow.", "r²SCAN+U can choose the wrong magnetic order, or give one to a crystal that really has none.", "Where Cu is beyond divalent, the gap and the moments can be false: r²SCAN with a U gave both to LaCuO₃, whose films are paramagnetic metals (Wang et al., arXiv:2504.07369, 2025)."], "caution": "Some of these results are doubtful; see the notes after them.", "values": {"curie_temperature_K": null}, "structure": {"cell": {"a": 8.427}, "sites": [["Ag", "8c", 0.25, 0.25, 0.25], ["Ba", "2a", 0, 0, 0], ["Cu", "6b", 0, 0.5, 0.5], ["F", "24g", 0, 0.1497, 0.332]], "relaxed_in": "r²SCAN+U (U = 3 eV on Cu)", "starting_structure": "a calculated one from the Alexandria database"}, "ground_state": {"method": "r²SCAN+U", "program": "dft", "energy_above_hull_meV_per_atom": 102, "magnetic_order": "ferromagnetic", "kind_of_order_is_decided_in_this_method": false}, "notes_on_the_results": {"notes": ["Without a U, this fit gave KCuF₃ five times its measured temperature, so with spins on Cu none of the figures below is given as a value.", "They are fitted to E = −Σ J e·e over pairs of unit vectors, so a positive J favours parallel spins. There are 6 couplings, out to 8.4 Å, which take in those of longer bonds. Of the couplings, 2 are too small to tell from none, and taken as none. The fit misses the energies by 0.00 meV per spin, where those energies span 0.64 meV per spin. The spins are Cu 1.0 μB, by the orders' net moments. One of the orders lies 0.19 meV per spin below the calculated order.", "The chief couplings in meV, each with the first atom's number of such neighbours: Cu–Cu +0.06 (4 at 4.21 Å), +0.06 (8 at 5.96 Å), −0.05 (8 at 7.30 Å), −0.01 (2 at 8.43 Å).", "All of one atom's couplings add up to: Cu +0.24 meV.", "Cooled in UppASD, the model ends in another collinear order, 0.19 meV per spin below this order. That gain is 61.4% of the cooled state's energy. In that state the Cu–Cu pairs at 4.21 Å that are parallel in this order have a mean cosine of −1.00, and the Cu–Cu pairs at 7.30 Å that are parallel in this order have a mean cosine of −1.00.", "In a classical Monte Carlo (UppASD) the cooled state orders at 1.9 K, against 2.4 K in mean field. That state isn't the collinear order that was calculated. The Curie–Weiss temperature is +0.91 K for these classical spins.", "The remaining notes are on the crystal's structure and ground state.", "The magnetic order is undecided, since the lowest states are too close to rank with confidence.", "The gap depends on the order: in r²SCAN+U and on the same k-points, another state, with opposed spins and no net moment, has a gap that is 0.09 eV wider."]}, "run_times": {"this_property": ["r²SCAN+U single point, 10 runs (40 atoms, spin-polarised): from 11 s (3×3×3 k-mesh) to 33 s (18 k-points) on 16 vCPUs (AMD EPYC), summing to 3.8 min.", "r²SCAN+U single point, 2 runs (20 atoms, 32 k-points, spin-polarised): 18 to 23 s each on 4 vCPUs (AMD EPYC).", "UppASD, classical Heisenberg Monte Carlo temperature scan with the model's ground state (3 spins and 33 couplings per cell, supercells of some thousands of spins): 37 s on 16 vCPUs (AMD EPYC).", "Together these used 74 vCPU-minutes."]}}